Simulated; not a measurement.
{"formula": "PtP2", "space_group": "Pa-3", "property": "point defect", "of": {"defect": "Ge on P's site"}, "method": {"name": "r²SCAN supercell at one k-point, searched from several starting structures in PBEsol, corrected for its size, and set against HSE06's band edges", "program": "VASP 6.6.1, with our DFT code for the band edges and the permittivity, and pydefect 0.10.1 for the correction", "known_error": "Twenty-four acceptors' levels were 0.26 eV from measured ones on average, and mostly too deep; formation energies were 0.5 eV off for Schottky and Frenkel pairs, nearly all in halides, and a like calculation of neutral oxygen vacancies was 0.8 eV off."}, "notes": ["Charges from +1 to −1 were calculated, in a supercell of 48 atoms whose images lie 9.9 Å apart. There, at one mean-value k-point, away from Γ, VASP relaxed eight defect structures with PBEsol, and then, with r²SCAN, the best at each charge that the defect held. A relaxation stops, often at its first step in the second functional, once it is predicted to gain under 4 meV more in the first or 8 meV in the second, and that gain is counted. One that runs out of steps may have up to 50 meV left. The size correction (after Kumagai and Oba) uses a static permittivity of 19.9.", "This method can miss carriers that trap themselves on low-spin Co in its oxides, so it may miss one on Pt here, and a shallow level may in truth be deep.", "Only the nearest neighbours are listed, so longer bonds may be left out.", "The remaining notes are on the crystal's structure and ground state.", "The gap in r²SCAN is typically 20 to 30% too narrow, by our tests."], "caution": "The crystal's structure or ground state is in some doubt; see the notes after the results.", "values": {"host_band_gap_eV": 1.68, "stable_charges": [0, -1], "transition_levels": [{"charges": "0/-1", "above_valence_band_eV": 0.01, "below_conduction_band_eV": 1.67, "kind": "shallow acceptor"}], "formation_energy_with_fermi_level_at_valence_band_top_eV": {"0": 0.97, "-1": 0.98}, "formation_energy_with_fermi_level_in_mid_gap_eV": 0.14, "growth_for_these_energies": {"favours_the_defect": "most", "chemical_potentials_from_elements_at_0_K_eV": {"Ge": 0.0, "P": -0.68}, "in_equilibrium_with": ["elemental Ge", "solid Pt₂Ge₃ from the Materials Project"]}}, "structure": {"cell": {"a": 5.725}, "sites": [["Pt", "4a", 0, 0, 0], ["P", "8c", 0.39, 0.39, 0.39]], "relaxed_in": "r²SCAN", "starting_structure": "a measured one from the Crystallography Open Database"}, "ground_state": {"method": "r²SCAN", "program": "our DFT code", "energy_above_hull_meV_per_atom": 0, "magnetic_order": "none"}, "notes_on_the_results": {"notes": ["Aligned by the mean electrostatic potential, HSE06's valence-band top lies 0.25 eV below r²SCAN's, and its conduction-band bottom 0.11 eV above r²SCAN's, whose gap is 1.32 eV with the supercell's settings. These values leave out spin–orbit coupling, which hardly changes the ground state's gap. Unless it is said below, a deep level stays put while those edges move, so its depth changes by that edge's shift.", "The level (0/−1) is shallow: no deeper state of its hole was found by a search that began in PBEsol, and a hydrogen-like model with a calculated band mass of 0.24 free-electron masses binds it by under 0.01 eV.", "At a charge of −1, it has 1 P at 2.29 Å and 3 Pt at 2.46 Å, where P had 1 P at 2.18 Å and 3 Pt at 2.40 Å.", "With the Fermi level less than 0.70 eV below the conduction-band bottom its energy is below zero, so it would form until it had pushed the Fermi level back.", "The remaining notes are on the crystal's structure and ground state.", "Learned potentials relaxed some other structures of this formula and put them higher, and DFT didn't calculate them, so one may still be lower."]}, "run_times": {"this_property": ["Our DFT code, r²SCAN single point (12 atoms, 54 k-points): 6 s on 4 vCPUs (AMD EPYC).", "Our DFT code, HSE06 single point with band energies (12 atoms, 5×5×5 k-mesh, bands at 4 k-points): 63 s on 16 vCPUs (AMD EPYC).", "Our DFT code, r²SCAN single point with band energies (12 atoms, 5×5×5 k-mesh, bands at 4 k-points): 5 s on 4 vCPUs (AMD EPYC).", "Our DFT code, r²SCAN DFPT Γ-point phonons, permittivity and Born charges with their ground state (12 atoms, 5×5×5 k-mesh, 8×8×8 k-mesh for the density and further k-points of its own for the field's response): 48 s on 16 vCPUs (AMD EPYC).", "pydefect, finite-size charge corrections, 7 runs: 2 s each on 4 vCPUs (Intel Xeon), summing to 14 s.", "Its runs, timed or not, include those on the perfect crystal, and any on an element, but not those behind its hull of competing phases."]}}